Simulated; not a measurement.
{"formula": "MnAl2", "space_group": "Cmcm", "property": "Bader charges", "method": {"name": "r²SCAN, with Bader's analysis of the density", "program": "our DFT code", "known_error": "In our tests on over 100 crystals, our DFT code's and VASP's mean charges of an element differed by 0.01 e in the median, and by about 0.3 e at most, in perchlorates, where our DFT code's match a calculation with all the electrons."}, "notes": ["Sites are numbered by element in the order of the structure's list, and are given only where an element's atoms differ by 0.05 e or more.", "A Bader charge is not an oxidation state: in a salt it's usually smaller, and in an alloy it also counts how the atoms share the space.", "Our own script averages the atoms' charges, and gives any maximum of the density on a bond between two like atoms of a non-metal or metalloid to those atoms.", "Electrons between the atoms, as in an electride, count as an atom's unless the density has a maximum there.", "The remaining notes are on the crystal's structure and ground state.", "r²SCAN can give a metal moments that are too large, or that the real one lacks, and can choose the wrong order."], "structure": {"cell": {"a": 3.745, "b": 12.027, "c": 3.76}, "sites": [["Mn", "4c", 0, 0.089, 0.25], ["Al", "4c", 0, 0.4238, 0.25], ["Al", "4c", 0, 0.7497, 0.25]], "relaxed_in": "r²SCAN", "starting_structure": "a calculated one from the Alexandria database"}, "values": {"mean_charges_e": {"Mn": -0.76, "Al": 0.38}, "charges_of_unlike_sites_e": {"Al1": 0.49, "Al2": 0.27}, "mean_basin_volumes_Å3": {"Mn": 16.8, "Al": 12.8}}, "ground_state": {"method": "r²SCAN", "program": "our DFT code", "energy_above_hull_meV_per_atom": 0, "magnetic_order": "antiferromagnetic"}, "run_times": {"this_property": ["Our DFT code, r²SCAN single point with Bader charges (12 atoms, 540 k-points, spin-polarised): 19 s on 16 vCPUs (AMD EPYC)."]}}